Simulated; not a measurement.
{"formula": "MnCr2S4", "space_group": "Fd-3m", "property": "relaxed structure and ground state", "method": {"name": "PBE+D3", "program": "dft", "in_general": "The crystal is relaxed with density functional theory in a plane-wave PAW code, using PBE+D3, with spin. That is PBE, a GGA functional, with the D3(BJ) correction for dispersion forces. DFT starts from a learned potential's guess (PET-MAD or PET-OMat) where that lies near the starting structure, and from the starting structure too where the guess goes far. A few collinear magnetic orders are tried wherever a moment survives, and the relaxation keeps the starting symmetry unless such an order lowers it. All this is at 0 K, for perfectly ordered crystals, without zero-point energy, spin–orbit coupling or a Hubbard U."}, "caution": "Some of these results are doubtful; see the notes after them.", "values": {"volume_Å3_per_atom": 17.73, "density_g_per_cm3": 3.84, "formation_energy_eV_per_atom": -0.843, "band_gap_eV": 0.22, "least_direct_gap_eV": 0.22, "magnetic_order": "ferrimagnetic", "net_spin_moment_μB_per_formula_unit": 1.0, "largest_atomic_spin_moment_μB": 3.78}, "structure": {"origin_choice": 2, "cell": {"a": 9.976}, "sites": [["Mn", "8a", 0.125, 0.125, 0.125], ["Cr", "16d", 0.5, 0.5, 0.5], ["S", "32e", 0.2602, 0.2602, 0.2602]], "relaxed_in": "PBE+D3", "starting_structure": "a measured one from the Crystallography Open Database", "before_relaxation": {"space_group": "Fd-3m", "origin_choice": 2, "cell": {"a": 10.11}, "sites": [["Mn", "8a", 0.125, 0.125, 0.125], ["Cr", "16d", 0.5, 0.5, 0.5], ["S", "32e", 0.2613, 0.2613, 0.2613]]}}, "measured": ["Measured at an unlisted temperature: a = 10.110 Å (Raccah et al., Journal of Applied Physics, 1966; COD 9012044). The relaxed volume is 3.9% smaller. In the measured cell, the relaxed fractional coordinates put every atom within 0.02 Å of its measured place."], "notes_on_the_results": {"notes": ["Relaxed MnCr₂S₄: space group Fd-3m, 14 atoms in the primitive cell, 17.73 Å³ per atom, 3.84 g/cm³", "Neighbours: Mn has 4 S at 2.34 Å [MnS₄ tetrahedron]. Cr has 6 S at 2.40 Å [CrS₆ octahedron, angles 85 to 95°]. S has 1 Mn at 2.34 Å and 3 Cr at 2.40 Å. The shortest Cr–Cr distance is 3.53 Å.", "Formation energy: −0.843 eV per atom, from antiferromagnetic γ-Mn (space group I4/mmm, not its usual form), antiferromagnetic bcc Cr (space group Im-3m) and orthorhombic S₈ (space group Fddd).", "D3's coefficients for Cr aren't steady in this crystal. As its lengths go from 85% to 102%, their change moves D3's energy by 118 meV per atom, by the program s-dftd3. In our tests of HSE06+D3, crystals in which it moved by over 8 meV per atom typically came out 2% larger in volume than in r²SCAN+rVV10, and others 3% smaller. So this cell and its energy may be false.", "Magnetism: ferrimagnetic, with a net moment of 1.00 μB per formula unit (μ₀M = 0.094 T). Spins are parallel out to 3.53 Å, and opposed in all of the Cr–Mn pairs at 4.14 Å and in none of the Mn–Mn pairs at 4.32 Å. The moments within atomic spheres, whose radii are about 0.4 of each atom's shortest bond and so grow with it, are Mn −3.78, Cr 2.50, S −0.07 μB.", "This is the lowest state found from nine collinear starts. On the structure relaxed from parallel spins, rougher runs with fewer k-points give the states these energies in meV per Mn or Cr atom, by the share of pairs that are opposed: this order (none of Cr–Cr at 3.53 Å, all of Cr–Mn at 4.14 Å and none of Mn–Mn at 4.33 Å), −51; none of Cr–Cr at 3.53 Å, half of Cr–Mn at 4.14 Å and all of Mn–Mn at 4.33 Å, −42; 2/3 of Cr–Cr at 3.53 Å, half of Cr–Mn at 4.14 Å and half of Mn–Mn at 4.33 Å, −38; parallel, 0. With each relaxed and with the full k-points, this state lies 54 meV per Mn or Cr atom below parallel spins. The list leaves out further states, from −36 up.", "Band gap (PBE+D3): 0.22 eV, direct, at Γ. Both edges belong to the minority spin."], "on_the_method": {"caveats": ["D3's coefficients for Cr aren't steady in this crystal. As its lengths go from 85% to 102%, their change moves D3's energy by 118 meV per atom, by the program s-dftd3. In our tests of HSE06+D3, crystals in which it moved by over 8 meV per atom typically came out 2% larger in volume than in r²SCAN+rVV10, and others 3% smaller. So this cell and its energy may be false.", "D3's coefficients change steeply with this crystal's size, which may have given it a false cell, energy, modulus or magnetic order."]}}, "run_times": {"this_calculation": ["PBE+D3 single point, 11 runs (14 atoms, spin-polarised): from 5 s to 10 s (both of those: 4×4×4 k-mesh, light settings) on 4 vCPUs (AMD EPYC), summing to 75 s.", "PBE+D3 single point (28 atoms, 32 k-points, spin-polarised, light settings): 8 s on 16 vCPUs (AMD EPYC).", "PBE+D3 relaxation, 2 runs (14 atoms, 4×4×4 k-mesh, spin-polarised, 6 steps): 9 s each on 4 vCPUs (AMD EPYC).", "PBE+D3 relaxation (28 atoms, 36 k-points, spin-polarised, 7 steps): 31 s on 16 vCPUs (AMD EPYC).", "PBE+D3 single point with band energies, 3 runs (14 atoms, 6×6×6 k-mesh, spin-polarised): from 7 s (bands at 2 k-points) to 11 s (bands at 29 k-points) on 4 vCPUs (AMD EPYC), summing to 25 s.", "s-dftd3, D3 dispersion energies at several volumes (14 atoms): 1 s on 4 vCPUs (AMD EPYC).", "Together these used 18 vCPU-minutes."]}}